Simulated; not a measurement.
{"formula": "NaVO3", "space_group": "C2/c", "property": "phonon spectrum", "method": {"name": "harmonic phonons by finite displacements in r²SCAN", "program": "The DFT code for the forces and phonopy 4.13 for the dynamical matrices, with our own scripts for the force constants, their interpolation and the sums", "known_error": "In our tests of r²SCAN on insulators without moments, the highest optical frequency at Γ, without any longitudinal shift, was typically 1.3% from the measured one (91 crystals) and the entropy at 298 K 1.2% (62), with nine in ten within about 6 and 4%, but one soft polar mode was 30% too low. Those tests had phonopy's usual interpolation, and not this one, which hasn't been tested against measurement. It's least sure for the softest sound waves, which it can make too stiff or too soft, and so for the displacements, above all in layers, chains or molecules."}, "notes": ["The force constants are from frozen waves at 6 distinct wavevectors, on a superlattice that is at least 11 Å across. One further wave was calculated apart, and the interpolation doesn't use it.", "The LO–TO splitting is from Born charges and ε∞ found by perturbation theory with r²SCAN.", "The optical frequencies at Γ are without the shift of the longitudinal modes.", "The sums over the modes are given whether or not the crystal survives to each temperature, and leave out anharmonicity and thermal expansion.", "An instability between the calculated wavevectors could be missed, as could a weak one to a uniform strain.", "The Debye temperature is that of a Debye spectrum with the same mean frequency, and can lie far from the usual one, which rests on the sound waves.", "Wavevectors q are in the reciprocal axes of the conventional cell.", "The remaining notes are on the crystal's structure and ground state.", "A measured crystal that otherwise matches it is reported with a distortion to a lower symmetry, which the calculated one lacks.", "In a chromate or an alkali metal's vanadate, the gap in r²SCAN can be too wide, as four were by 15 to 23% in our tests."], "values": {"has_imaginary_modes": false, "highest_frequency_cm-1": 1036, "optical_frequencies_at_gamma_cm-1": [61, 70, 78, 91, 93, 94, 105, 111, 111, 129, 157, 162, 171, 174, 183, 191, 191, 195, 212, 214, 216, 227, 231, 243, 249, 250, 252, 256, 260, 264, 284, 321, 342, 344, 349, 355, 365, 367, 383, 387, 390, 485, 517, 554, 558, 674, 677, 838, 861, 936, 938, 938, 943, 967, 976, 993, 993], "highest_longitudinal_frequency_at_gamma_cm-1": 1027, "frequencies_at_zone_boundary_cm-1": {"q = (1, 0, 0)": [38, 42, 64, 64, 84, 95, 104, 109, 112, 120, 135, 136, 146, 151, 152, 155, 173, 173, 184, 195, 204, 206, 208, 210, 221, 226, 246, 247, 248, 250, 257, 264, 276, 286, 329, 338, 342, 344, 358, 368, 374, 380, 384, 389, 507, 514, 550, 562, 674, 676, 846, 890, 926, 928, 932, 954, 974, 977, 996, 1036], "q = (1/2, 1/2, 0)": [40, 50, 56, 57, 67, 79, 87, 98, 110, 114, 126, 126, 135, 146, 163, 166, 174, 186, 186, 197, 201, 212, 218, 220, 224, 232, 235, 239, 247, 251, 254, 258, 280, 281, 328, 334, 341, 343, 365, 365, 376, 377, 388, 393, 492, 514, 554, 558, 674, 677, 863, 868, 931, 936, 950, 959, 966, 982, 998, 1026], "q = (1/2, 1/2, 1/2)": [53, 59, 65, 77, 92, 97, 100, 114, 119, 126, 129, 141, 146, 155, 171, 178, 184, 187, 196, 199, 202, 214, 215, 219, 220, 225, 230, 231, 246, 247, 251, 259, 282, 292, 295, 296, 349, 357, 357, 362, 376, 380, 383, 384, 512, 512, 536, 536, 807, 809, 836, 837, 935, 935, 961, 964, 974, 976, 985, 989], "q = (0, 0, 1/2)": [59, 59, 65, 65, 79, 79, 96, 96, 119, 119, 128, 128, 150, 150, 172, 172, 191, 191, 203, 203, 214, 214, 217, 217, 221, 221, 233, 233, 245, 245, 262, 262, 284, 284, 295, 295, 346, 346, 368, 368, 375, 375, 388, 388, 514, 514, 534, 534, 799, 799, 856, 856, 950, 950, 951, 951, 970, 970, 985, 985], "q = (1, 0, 1/2)": [67, 67, 80, 80, 99, 99, 120, 120, 125, 125, 136, 136, 157, 157, 179, 179, 184, 184, 189, 189, 203, 203, 218, 218, 226, 226, 227, 227, 239, 239, 247, 247, 291, 291, 300, 300, 353, 353, 365, 365, 375, 375, 383, 383, 509, 509, 537, 537, 817, 817, 825, 825, 930, 930, 964, 964, 971, 971, 995, 995]}, "dispersion_cm-1": {"(ζ, 0, 0)": {"ζ = 0": [0, 0, 0, 61, 70, 78, 91, 93, 94, 105, 111, 113, 129, 157, 162, 173, 174, 183, 191, 191, 208, 212, 214, 226, 227, 231, 249, 250, 252, 256, 260, 264, 274, 286, 321, 342, 344, 349, 355, 365, 367, 383, 387, 389, 491, 517, 554, 558, 674, 677, 838, 861, 936, 938, 943, 967, 976, 990, 993, 1021], "ζ = 1/2*": [37, 40, 55, 62, 78, 84, 86, 91, 109, 113, 118, 124, 133, 158, 160, 167, 170, 182, 189, 196, 204, 208, 212, 212, 227, 234, 241, 245, 249, 257, 259, 269, 271, 286, 323, 342, 342, 350, 354, 368, 372, 381, 382, 389, 497, 516, 552, 561, 673, 677, 843, 873, 934, 935, 938, 959, 976, 979, 995, 1031], "ζ = 1": [38, 42, 64, 64, 84, 95, 104, 109, 112, 120, 135, 136, 146, 151, 152, 155, 173, 173, 184, 195, 204, 206, 208, 210, 221, 226, 246, 247, 248, 250, 257, 264, 276, 286, 329, 338, 342, 344, 358, 368, 374, 380, 384, 389, 507, 514, 550, 562, 674, 676, 846, 890, 926, 928, 932, 954, 974, 977, 996, 1036]}, "(0, ζ, 0)": {"ζ = 0": [0, 0, 0, 61, 70, 78, 93, 94, 96, 105, 111, 111, 129, 161, 162, 171, 174, 191, 191, 191, 195, 214, 216, 217, 227, 231, 243, 249, 250, 252, 260, 264, 265, 284, 321, 342, 345, 349, 356, 365, 367, 387, 389, 390, 485, 517, 554, 558, 674, 677, 861, 893, 936, 938, 938, 944, 967, 993, 993, 1027], "ζ = 1/2*": [36, 46, 52, 59, 69, 81, 96, 102, 107, 119, 119, 124, 133, 146, 156, 161, 182, 185, 191, 199, 200, 210, 212, 219, 221, 234, 236, 242, 244, 251, 256, 258, 282, 283, 328, 336, 337, 345, 364, 366, 370, 383, 388, 390, 493, 516, 554, 558, 674, 677, 857, 891, 932, 933, 937, 960, 962, 983, 996, 1031], "ζ = 1": [38, 42, 64, 64, 84, 95, 104, 109, 112, 120, 135, 136, 146, 151, 152, 155, 173, 173, 184, 195, 204, 206, 208, 210, 221, 226, 246, 247, 248, 250, 257, 264, 276, 286, 329, 338, 342, 344, 358, 368, 374, 380, 384, 389, 507, 514, 550, 562, 674, 676, 846, 890, 926, 928, 932, 954, 974, 977, 996, 1036]}, "(0, 0, ζ)": {"ζ = 0": [0, 0, 0, 61, 70, 78, 91, 93, 94, 105, 111, 112, 129, 157, 162, 173, 174, 183, 191, 191, 206, 212, 214, 216, 227, 231, 245, 249, 250, 252, 256, 260, 264, 286, 321, 344, 349, 355, 356, 366, 367, 383, 387, 389, 485, 517, 554, 558, 677, 838, 861, 871, 936, 938, 943, 966, 967, 976, 993, 996], "ζ = 1/4*": [36, 38, 56, 75, 81, 81, 96, 106, 110, 114, 123, 128, 137, 140, 154, 171, 180, 181, 185, 198, 206, 213, 217, 218, 220, 227, 243, 244, 250, 252, 256, 262, 270, 285, 312, 323, 348, 359, 360, 363, 370, 380, 387, 387, 492, 519, 540, 554, 725, 840, 850, 865, 941, 941, 949, 960, 969, 974, 986, 993], "ζ = 1/2": [59, 59, 65, 65, 79, 79, 96, 96, 119, 119, 128, 128, 150, 150, 172, 172, 191, 191, 203, 203, 214, 214, 217, 217, 221, 221, 233, 233, 245, 245, 262, 262, 284, 284, 295, 295, 346, 346, 368, 368, 375, 375, 388, 388, 514, 514, 534, 534, 799, 799, 856, 856, 950, 950, 951, 951, 970, 970, 985, 985]}}, "density_of_states": {"bin_width_cm-1": 100, "percent_of_modes": [11, 23, 24, 16, 1, 5, 1, 2, 4, 12, 1]}, "mean_frequency_cm-1": 374, "mean_frequency_by_element_cm-1": {"Na": 184, "V": 406, "O": 427}, "debye_temperature_of_the_mean_frequency_K": 717, "widest_gap_cm-1": 111, "branch_groups": [{"branches": 44, "range_cm-1": [0, 393], "kinetic_energy_percent": {"O": 56, "Na": 27, "V": 16}}, {"branches": 4, "range_cm-1": [485, 562], "kinetic_energy_percent": {"V": 51, "O": 48}}, {"branches": 4, "range_cm-1": [673, 905], "kinetic_energy_percent": {"O": 78, "V": 22}}, {"branches": 8, "range_cm-1": [926, 1036], "kinetic_energy_percent": {"O": 77, "V": 23}}], "zero_point_energy_meV_per_atom": 69.6, "vibrational_free_energy_meV_per_atom": {"50 K": 69, "100 K": 67, "200 K": 56, "298 K": 37, "600 K": -57, "1000 K": -235}, "vibrational_entropy_J_per_K_mol_atoms": {"50 K": 1.9, "100 K": 6.4, "200 K": 15.1, "298 K": 22.0, "600 K": 36.6, "1000 K": 48.6}, "isochoric_heat_capacity_J_per_K_mol_atoms": {"50 K": 3.8, "100 K": 9.4, "200 K": 15.7, "298 K": 18.8, "600 K": 22.7, "1000 K": 24.0}, "isochoric_specific_heat_at_298_K_J_per_g_K": 0.769, "mean_on_site_force_constant_N_per_m": {"Na": 51, "V": 796, "O": 261}, "rms_displacement_along_one_axis_at_298_K_Å": {"Na": 0.132, "V": 0.102, "O": 0.135}, "rms_displacement_along_one_axis_at_0_K_Å": {"Na": 0.068, "V": 0.044, "O": 0.068}, "rms_displacement_by_axis_at_298_K_Å": {"Na": {"a": 0.141, "b": 0.131, "c": 0.132}, "V": {"a": 0.101, "b": 0.117, "c": 0.087}, "O": {"a": 0.13, "b": 0.149, "c": 0.126}}}, "measured": ["Measured: heat capacity 97.57 J/(mol K) (298 K).", "Measured: heat capacity 97.6 J/(mol K) (298 K).", "Measured: heat capacity 98 J/(mol K).", "Measured: standard entropy 113.8 J/(mol K) (monoclinic, 298 K).", "Measured: standard entropy 113.68 J/(mol K) (298 K)."], "structure": {"cell": {"a": 10.615, "b": 9.424, "c": 5.877, "beta": 109.62}, "sites": [["Na", "4e", 0, 0.088, 0.25], ["Na", "4e", 0, 0.7159, 0.25], ["V", "8f", 0.2078, 0.4102, 0.2327], ["O", "8f", 0.1276, 0.1001, 0.6662], ["O", "8f", 0.1434, 0.2513, 0.1738], ["O", "8f", 0.1476, 0.4967, 0.4498]], "relaxed_in": "r²SCAN", "starting_structure": "a measured one from the Crystallography Open Database"}, "ground_state": {"method": "r²SCAN", "program": "dft", "energy_above_hull_meV_per_atom": 0, "magnetic_order": "none"}, "notes_on_the_results": {"notes": ["For the interpolation, each force constant, apart from the dipoles' part, which is summed by Ewald's method, is shared among its pair's periodic images, with weights that fall as the seventh power of their distance, and the shares are then adjusted to meet Born and Huang's conditions of rotational invariance and zero stress. That leaves the modes at the superlattice's own wavevectors as they were calculated.", "Calculated apart, the lowest mode is 33 cm⁻¹ at q = (1/4, 1/4, −1/4), where the interpolation gives 30.", "The zone's boundary is listed only where a wave doubles the cell. The softest mode there has 61% of its kinetic energy on O, 29% on V and 10% on Na. O moves furthest.", "The dispersion's lines are in the reciprocal axes of the conventional cell, and run from Γ up to the wave that doubles the primitive cell. A point with * is interpolated, which is least sure for the lowest branches, and can make a real mode imaginary, or an imaginary one real. At ζ = 0 the longitudinal modes have their shift for that direction.", "The remaining notes are on the crystal's structure and ground state.", "The crystal's relaxation began in space group Cc with 20 atoms in the primitive cell, and ended within 0.03 Å of the higher symmetry of space group C2/c."]}, "run_times": {"this_property": ["r²SCAN single point, 2 runs (20 atoms): 17 s (4×4×4 k-mesh) and 25 s (48 k-points) on 4 vCPUs (AMD EPYC).", "r²SCAN single point, 169 runs: from 8 s (20 atoms, 4×4×4 k-mesh) to 37 s (80 atoms, 12 k-points) on 16 vCPUs (AMD EPYC), summing to 55 min.", "r²SCAN DFPT permittivity and Born charges with their ground state (20 atoms, 36 k-points, further k-points of its own for the field's response): 15 s on 16 vCPUs (AMD EPYC).", "phonopy, phonon spectrum and thermal properties from given force constants (20 atoms): 6 s on 4 vCPUs (AMD EPYC).", "phonopy, phonon spectrum and thermal properties from given force constants (20 atoms): 35 s on 1 vCPU (Intel Xeon).", "phonopy, phonon density of states from given force constants (20 atoms): 11 s on 1 vCPU (Intel Xeon).", "phonopy, phonon dispersion from given force constants (20 atoms): 1 s on 1 vCPU (Intel Xeon).", "Together these used 15 vCPU-hours."]}}